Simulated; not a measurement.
{"formula": "K3LiCu2F9", "space_group": "P-3m1", "property": "Bader charges", "method": {"name": "r²SCAN, with Bader's analysis of the density", "program": "our DFT code", "known_error": "In our tests on over 100 crystals, our DFT code's and VASP's mean charges of an element differed by 0.01 e in the median, and by about 0.3 e at most, in perchlorates, where our DFT code's match a calculation with all the electrons."}, "notes": ["Sites are numbered by element in the order of the structure's list, and are given only where an element's atoms differ by 0.05 e or more.", "A Bader charge is not an oxidation state: in a salt it's usually smaller, and in an alloy it also counts how the atoms share the space.", "Our own script averages the atoms' charges, and gives any maximum of the density on a bond between two like atoms of a non-metal or metalloid to those atoms.", "The remaining notes are on the crystal's structure and ground state.", "r²SCAN can choose the wrong magnetic order, or give one to a crystal that really has none."], "caution": "The crystal's structure or ground state is in some doubt; see the notes after the results.", "values": {"mean_charges_e": {"K": 0.89, "Li": 0.92, "Cu": 1.59, "F": -0.75}, "charges_of_unlike_sites_e": {"F1": -0.73, "F2": -0.76}, "mean_basin_volumes_Å3": {"K": 16.8, "Li": 3.0, "Cu": 7.6, "F": 13.1}}, "structure": {"cell": {"a": 5.599, "c": 6.879}, "sites": [["K", "1a", 0, 0, 0], ["K", "2d", "1/3", "2/3", 0.3467], ["Li", "1b", 0, 0, 0.5], ["Cu", "2d", "1/3", "2/3", 0.8323], ["F", "3e", 0.5, 0, 0], ["F", "6i", 0.17, 0.83, 0.6762]], "relaxed_in": "r²SCAN", "starting_structure": "a calculated one from the Alexandria database"}, "ground_state": {"method": "r²SCAN", "program": "our DFT code", "energy_above_hull_meV_per_atom": 14, "magnetic_order": "antiferromagnetic"}, "notes_on_the_results": {"notes": ["The remaining notes are on the crystal's structure and ground state.", "In its magnetic order, a distortion strains the crystal by up to 1.5% and shifts atoms by up to 0.06 Å, which is averaged out in the structure that is given.", "Without a U, the gap in r²SCAN of a compound with moments on an open d shell can be several times too narrow."]}, "run_times": {"this_property": ["Our DFT code, r²SCAN single point with Bader charges (30 atoms, 120 k-points, spin-polarised): 97 s on 16 vCPUs (Intel Xeon)."]}}